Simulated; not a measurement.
{"formula": "Sr3ScAs3", "space_group": "Cmce", "property": "Bader charges", "method": {"name": "r²SCAN+rVV10, with Bader's analysis of the density", "program": "our DFT code", "known_error": "In our tests on over 100 crystals, our DFT code's and VASP's mean charges of an element differed by 0.01 e in the median, and by about 0.3 e at most, in perchlorates, where our DFT code's match a calculation with all the electrons."}, "notes": ["A Bader charge is not an oxidation state: in a salt it's usually smaller, and in an alloy it also counts how the atoms share the space.", "Our own script averages the atoms' charges, and gives any maximum of the density on a bond between two like atoms of a non-metal or metalloid to those atoms.", "The remaining notes are on the crystal's structure and ground state.", "The gap in r²SCAN+rVV10 is typically 20 to 30% too narrow, by our tests."], "caution": "The crystal's structure or ground state is in some doubt; see the notes after the results.", "structure": {"cell": {"a": 19.41, "b": 6.87, "c": 12.73}, "sites": [["Sr", "8f", 0, 0.1587, 0.1563], ["Sr", "16g", 0.1796, 0.1734, 0.8658], ["Sc", "8d", 0.4129, 0, 0], ["As", "8f", 0, 0.222, 0.3973], ["As", "16g", 0.1606, 0.2167, 0.6219]], "relaxed_in": "r²SCAN+rVV10", "starting_structure": "a calculated one from the Alexandria database"}, "values": {"mean_charges_e": {"Sr": 1.43, "Sc": 1.54, "As": -1.94}, "mean_basin_volumes_Å3": {"Sr": 21.5, "Sc": 12.1, "As": 45.2}}, "ground_state": {"method": "r²SCAN+rVV10", "program": "our DFT code", "energy_above_hull_meV_per_atom": 47, "magnetic_order": "none"}, "notes_on_the_results": {"notes": ["The remaining notes are on the crystal's structure and ground state.", "The crystal lies 47 meV per atom above another structure of this formula, one built by analogy with a form of Sr₃InP₃, in space group Pnma."]}, "run_times": {"this_property": ["Our DFT code, r²SCAN+rVV10 single point with Bader charges (28 atoms, 48 k-points): 42 s on 16 vCPUs (Intel Xeon)."]}}